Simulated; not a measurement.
{"formula": "C15H10BBrF2N2", "space_group": "P-1", "property": "electric field gradients and quadrupole couplings", "method": {"name": "r²SCAN+rVV10", "program": "dft", "known_error": "In our tests on 74 crystals, 83 quadrupole couplings of various elements lay typically 10% from the measured ones, and within 25% four times in five, though small ones can be far off."}, "notes": ["The gradients are for atoms at rest. Vzz is the tensor's principal value of largest size. A coupling is the size of eQVzz/h, for the isotope's tabulated quadrupole moment Q (Stone, IAEA, INDC(NDS)-0833, 2021). A site's number counts its element's sites in the structure's order.", "Our tests had no ²H, and no ¹⁴N in a molecule. Where water or a CH₃, NH₃ or NH₄ group turns, a measured coupling is an average, and can be far smaller."], "caution": "Some of these results are doubtful; see the notes after them.", "structure": {"cell": {"a": 7.64, "b": 7.664, "c": 11.602, "alpha": 82.66, "beta": 76.3, "gamma": 75.48}, "sites": [["C", "2i", 0.0266, 0.4981, 0.2624], ["C", "2i", 0.0396, 0.3111, 0.0984], ["C", "2i", 0.0352, 0.0729, 0.6325], ["C", "2i", 0.0382, 0.3214, 0.7089], ["C", "2i", 0.047, 0.7621, 0.9696], ["C", "2i", 0.0644, 0.5773, 0.811], ["C", "2i", 0.1752, 0.3877, 0.3081], ["C", "2i", 0.177, 0.0257, 0.6956], ["C", "2i", 0.1802, 0.181, 0.7436], ["C", "2i", 0.2492, 0.1993, 0.3063], ["C", "2i", 0.2388, 0.7213, 0.948], ["C", "2i", 0.2579, 0.5398, 0.7909], ["C", "2i", 0.346, 0.6103, 0.8595], ["C", "2i", 0.371, 0.153, 0.3826], ["C", "2i", 0.3727, 0.3132, 0.4283], ["H", "2i", -0.0112, -0.0133, 0.5856], ["H", "2i", -0.0336, 0.8484, 0.0393], ["H", "2i", 0.1894, 0.2844, 0.0789], ["H", "2i", 0.2129, 0.1087, 0.257], ["H", "2i", 0.2648, 0.8929, 0.7038], ["H", "2i", 0.2731, 0.194, 0.7974], ["H", "2i", 0.3414, 0.4593, 0.7188], ["H", "2i", 0.4483, 0.0192, 0.4036], ["H", "2i", 0.451, 0.3327, 0.49], ["H", "2i", 0.4956, 0.5815, 0.8423], ["B", "2i", 0.2231, 0.6542, 0.4066], ["N", "2i", 0.0475, 0.7514, 0.3603], ["N", "2i", 0.2566, 0.4534, 0.3835], ["Br", "2i", 0.3565, 0.824, 0.0407], ["F", "2i", 0.2001, 0.6747, 0.5271], ["F", "2i", 0.3737, 0.7259, 0.3441]], "relaxed_in": "r²SCAN+rVV10", "starting_structure": "a measured one from the Crystallography Open Database"}, "values": {"sites": {"C1": {"Vzz_1e21_V_per_m2": 3.87, "asymmetry": 0.07}, "C2": {"Vzz_1e21_V_per_m2": 2.94, "asymmetry": 0.1}, "C3": {"Vzz_1e21_V_per_m2": -2.8, "asymmetry": 0.82}, "C4": {"Vzz_1e21_V_per_m2": -1.83, "asymmetry": 0.51}, "C5": {"Vzz_1e21_V_per_m2": 2.64, "asymmetry": 0.25}, "C6": {"Vzz_1e21_V_per_m2": 2.16, "asymmetry": 0.62}, "C7": {"Vzz_1e21_V_per_m2": -1.82, "asymmetry": 0.56}, "C8": {"Vzz_1e21_V_per_m2": 2.12, "asymmetry": 0.31}, "C9": {"Vzz_1e21_V_per_m2": 2.49, "asymmetry": 0.37}, "C10": {"Vzz_1e21_V_per_m2": 2.61, "asymmetry": 0.33}, "C11": {"Vzz_1e21_V_per_m2": -3.62, "asymmetry": 0.56}, "C12": {"Vzz_1e21_V_per_m2": 3.15, "asymmetry": 0.18}, "C13": {"Vzz_1e21_V_per_m2": 2.65, "asymmetry": 0.24}, "C14": {"Vzz_1e21_V_per_m2": 2.01, "asymmetry": 0.32}, "C15": {"Vzz_1e21_V_per_m2": -2.76, "asymmetry": 0.76}, "H1": {"Vzz_1e21_V_per_m2": 2.93, "asymmetry": 0.05, "isotope": "2H", "quadrupole_coupling_size_MHz": 0.202, "highest_NQR_line_MHz": 0.154}, "H2": {"Vzz_1e21_V_per_m2": 2.87, "asymmetry": 0.07, "isotope": "2H", "quadrupole_coupling_size_MHz": 0.198, "highest_NQR_line_MHz": 0.152}, "H3": {"Vzz_1e21_V_per_m2": 2.83, "asymmetry": 0.06, "isotope": "2H", "quadrupole_coupling_size_MHz": 0.196, "highest_NQR_line_MHz": 0.15}, "H4": {"Vzz_1e21_V_per_m2": 2.97, "asymmetry": 0.04, "isotope": "2H", "quadrupole_coupling_size_MHz": 0.205, "highest_NQR_line_MHz": 0.156}, "H5": {"Vzz_1e21_V_per_m2": 2.98, "asymmetry": 0.05, "isotope": "2H", "quadrupole_coupling_size_MHz": 0.206, "highest_NQR_line_MHz": 0.157}, "H6": {"Vzz_1e21_V_per_m2": 2.97, "asymmetry": 0.05, "isotope": "2H", "quadrupole_coupling_size_MHz": 0.205, "highest_NQR_line_MHz": 0.156}, "H7": {"Vzz_1e21_V_per_m2": 2.82, "asymmetry": 0.06, "isotope": "2H", "quadrupole_coupling_size_MHz": 0.195, "highest_NQR_line_MHz": 0.149}, "H8": {"Vzz_1e21_V_per_m2": 2.98, "asymmetry": 0.05, "isotope": "2H", "quadrupole_coupling_size_MHz": 0.206, "highest_NQR_line_MHz": 0.157}, "H9": {"Vzz_1e21_V_per_m2": 2.84, "asymmetry": 0.08, "isotope": "2H", "quadrupole_coupling_size_MHz": 0.196, "highest_NQR_line_MHz": 0.151}, "H10": {"Vzz_1e21_V_per_m2": 2.87, "asymmetry": 0.07, "isotope": "2H", "quadrupole_coupling_size_MHz": 0.198, "highest_NQR_line_MHz": 0.152}, "B": {"Vzz_1e21_V_per_m2": 0.26, "asymmetry": 0.74, "isotope": "11B", "quadrupole_coupling_size_MHz": 0.259, "highest_NQR_line_MHz": 0.141}, "N1": {"Vzz_1e21_V_per_m2": 3.77, "asymmetry": 0.34, "isotope": "14N", "quadrupole_coupling_size_MHz": 1.86, "highest_NQR_line_MHz": 1.56}, "N2": {"Vzz_1e21_V_per_m2": 3.8, "asymmetry": 0.31, "isotope": "14N", "quadrupole_coupling_size_MHz": 1.88, "highest_NQR_line_MHz": 1.56}, "Br": {"Vzz_1e21_V_per_m2": 73.1, "asymmetry": 0.1, "Vzz_axis": "towards a neighbouring C", "isotope": "79Br", "quadrupole_coupling_size_MHz": 545, "highest_NQR_line_MHz": 273}, "F1": {"Vzz_1e21_V_per_m2": 14.8, "asymmetry": 0.1}, "F2": {"Vzz_1e21_V_per_m2": 14.8, "asymmetry": 0.04}}}, "ground_state": {"method": "r²SCAN+rVV10", "program": "dft", "energy_above_hull_meV_per_atom": 249, "magnetic_order": "none"}, "notes_on_the_results": {"notes": ["By Löwdin's projections, Br's p orbital along the axis of Vzz holds 1.21 electrons, and the two across it 1.94 each on average. These counts move charge from anions to cations, so they compare only between sites with like neighbours, and to about 0.03 electron. In our tests such counts followed large changes of a gradient, but not always those of about 10%.", "Where the asymmetry is near 1, Vzz's sign and axis say little.", "The remaining notes are on the crystal's structure and ground state.", "Its volume ends 8% smaller than in the measured structure from which it began. The calculation leaves out thermal and zero-point expansion.", "In our tests on crystals of molecules, so narrow a gap in r²SCAN+rVV10 was typically 25 to 40% narrower than HSE06's, which may itself be too narrow."]}, "run_times": {"this_property": ["r²SCAN+rVV10 single point with electric field gradients (62 atoms, 75 k-points): 26 s on 16 vCPUs (AMD EPYC).", "r²SCAN+rVV10 single point (62 atoms, 75 k-points): 42 s on 16 vCPUs (AMD EPYC).", "Together these used 18 vCPU-minutes."]}}